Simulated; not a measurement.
{"formula": "ScInTeSe", "space_group": "R3m", "property": "spin–orbit splittings at the band edges", "method": {"name": "r²SCAN with spin–orbit coupling", "program": "dft", "known_error": "In our tests on 11 semiconductors with no atom heavier than tellurium, r²SCAN's split-off energies were typically 5% under the measured ones (in Carrier and Wei, arXiv:cond-mat/0403409), while its gaps are usually too narrow, and its spin splittings have had only one test against measurement (Sakano et al., arXiv:1205.3005)."}, "notes": ["The bands, and so the gap, were made self-consistent with spin–orbit coupling, with no atom moved."], "caution": "The crystal's structure or ground state is in some doubt; see the notes after the results.", "structure": {"cell": {"a": 4.019, "c": 23.873}, "sites": [["Sc", "3a", 0, 0, 0], ["In", "3a", 0, 0, 0.1735], ["Te", "3a", 0, 0, 0.4093], ["Se", "3a", 0, 0, 0.6083]], "relaxed_in": "r²SCAN+rVV10", "starting_structure": "a calculated one from the Alexandria database"}, "values": {"r²SCAN_gap_without_the_coupling_eV": 0.08, "r²SCAN_gap_with_the_coupling_eV": 0.0}, "ground_state": {"method": "r²SCAN+rVV10", "program": "dft", "energy_above_hull_meV_per_atom": 78, "magnetic_order": "none"}, "notes_on_the_results": {"notes": ["With the coupling any gap is under 0.05 eV in this functional, so there are no band edges to tell of.", "HSE06 with the coupling keeps a gap, of 0.13 eV.", "The remaining notes are on the crystal's structure and ground state.", "In r²SCAN+rVV10, a gap as narrow as this crystal's is often half the real one, or less.", "Spin–orbit coupling takes the ground state's density of states at the Fermi level from 0.00 to 0.03 per eV per atom."]}, "run_times": {"this_property": ["r²SCAN single point, 3 runs (4 atoms): from 4 s (100 k-points) to 22 s (2,646 k-points) on 4 vCPUs (AMD EPYC), summing to 34 s.", "r²SCAN single point with band energies, 3 runs (4 atoms, 242 k-points): from 7 s (bands at 19 k-points) to 14 s (bands at 151 k-points) on 4 vCPUs (AMD EPYC), summing to 30 s.", "r²SCAN+SOC single point with band energies (4 atoms, 196 k-points, with a search for the band edges over many further k-points): 11 s on 16 vCPUs (AMD EPYC).", "Together these used 7.2 vCPU-minutes."]}}